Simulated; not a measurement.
{"formula": "Sr8AsP3Br4", "space_group": "R-3m", "property": "Bader charges", "method": {"name": "r²SCAN+rVV10, with Bader's analysis of the density", "program": "our DFT code", "known_error": "In our tests on over 100 crystals, our DFT code's and VASP's mean charges of an element differed by 0.01 e in the median, and by about 0.3 e at most, in perchlorates, where our DFT code's match a calculation with all the electrons."}, "notes": ["A Bader charge is not an oxidation state: in a salt it's usually smaller, and in an alloy it also counts how the atoms share the space.", "Our own script averages the atoms' charges, and gives any maximum of the density on a bond between two like atoms of a non-metal or metalloid to those atoms.", "The remaining notes are on the crystal's structure and ground state.", "The gap in r²SCAN+rVV10 is typically 20 to 30% too narrow, by our tests."], "structure": {"cell": {"a": 8.934, "c": 21.962}, "sites": [["Sr", "6c", 0, 0, 0.2632], ["Sr", "18h", 0.165, 0.835, 0.5961], ["As", "3a", 0, 0, 0], ["P", "9e", 0.5, 0, 0], ["Br", "3b", 0, 0, 0.5], ["Br", "9d", 0.5, 0, 0.5]], "relaxed_in": "r²SCAN+rVV10", "starting_structure": "a calculated one from the Alexandria database"}, "values": {"mean_charges_e": {"Sr": 1.46, "As": -2.01, "P": -2.04, "Br": -0.88}, "mean_basin_volumes_Å3": {"Sr": 20.6, "As": 44.6, "P": 42.5, "Br": 42.3}}, "ground_state": {"method": "r²SCAN+rVV10", "program": "our DFT code", "energy_above_hull_meV_per_atom": 1, "magnetic_order": "none"}, "run_times": {"this_property": ["Our DFT code, r²SCAN+rVV10 single point with Bader charges (16 atoms, 108 k-points): 18 s on 16 vCPUs (Intel Xeon)."]}}